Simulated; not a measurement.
{"formula": "Rb2CdSnTe4", "space_group": "I-42m", "property": "spin–orbit splittings at the band edges", "method": {"name": "r²SCAN with spin–orbit coupling", "program": "dft", "known_error": "In our tests on 11 semiconductors with no atom heavier than tellurium, r²SCAN's split-off energies were typically 5% under the measured ones (in Carrier and Wei, arXiv:cond-mat/0403409), while its gaps are usually too narrow, and its spin splittings have had only one test against measurement (Sakano et al., arXiv:1205.3005)."}, "notes": ["The bands, and so the gap, were made self-consistent with spin–orbit coupling, with no atom moved.", "Coordinates of k are in the reciprocal axes of the conventional cell.", "The remaining notes are on the crystal's structure and ground state.", "Without spin–orbit coupling, a narrow gap in r²SCAN+rVV10 of a compound of Sb, Te, Hg or Tl can be too wide as well as too narrow.", "With spin–orbit coupling a gap in r²SCAN+rVV10 is usually too narrow, so it needn't be nearer the real one than the gap without."], "structure": {"cell": {"a": 8.808, "c": 7.396}, "sites": [["Rb", "4c", 0, 0.5, 0], ["Cd", "2a", 0, 0, 0], ["Sn", "2b", 0, 0, 0.5], ["Te", "8i", 0.1719, 0.1719, 0.2606]], "relaxed_in": "r²SCAN+rVV10", "starting_structure": "a calculated one, made by putting other elements into a structure from the Materials Project or the Crystallography Open Database and relaxing it with the learned potential PET-OMat"}, "values": {"r²SCAN_gap_without_the_coupling_eV": 1.1, "r²SCAN_gap_with_the_coupling_eV": 0.89, "valence_top_at": "Γ", "conduction_bottom_at": "zone-boundary point k = (1, 0, 0)", "valence_spin_splitting_meV": 0, "valence_spin_splitting_coefficient_α_eV_Å": "under 0.05", "conduction_spin_splitting_meV": 0, "conduction_spin_splitting_coefficient_α_eV_Å": 0.11}, "ground_state": {"method": "r²SCAN+rVV10", "program": "dft", "energy_above_hull_meV_per_atom": 0, "magnetic_order": "none"}, "notes_on_the_results": {"notes": ["Without the coupling, neither edge is a threefold level that lies clear of the other bands, so no split-off energy is given.", "Spins at the valence edge: the band's two branches lie within 1 meV of each other. Near Γ they have no splitting that is linear in k, or one with a coefficient under 0.05 eV Å. The fit gives about 0.031, which is too small to be resolved here.", "Spins at the conduction edge: the band's two branches lie within 1 meV of each other. Near the zone-boundary point k = (1, 0, 0) they part by 2αk, with a linear coefficient α of 0.11 eV Å across [0 0 1] and next to nothing along it. The spins turn the opposite way to k as k goes round the point, in Dresselhaus's pattern. Their component along any one axis makes up at most 50% of their squared length, with each direction of k weighted by its splitting squared. Rashba's pattern makes up 0% of the spins' squared length, with the same weights."]}, "run_times": {"this_property": ["r²SCAN single point, 2 runs (8 atoms): 4 s (32 k-points) and 9 s (5×5×5 k-mesh) on 4 vCPUs (AMD EPYC).", "r²SCAN single point with band energies, 2 runs (8 atoms, 32 k-points): 9 s (bands at 12 k-points) and 14 s (bands at 38 k-points) on 4 vCPUs (AMD EPYC).", "r²SCAN+SOC single point with band energies (8 atoms, 32 k-points, with a search for the band edges over many further k-points): 24 s on 16 vCPUs (Intel Xeon).", "Together these used 8.8 vCPU-minutes."]}}